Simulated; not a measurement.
{"conductor": "RuAl (CsCl type)", "boundary": "Σ9 (221)[1-10] symmetric tilt boundary", "disorientation_deg": 38.9, "guest": "H as an interstitial", "series": ["The resistance that guests add to the Σ9 (221)[1-10] symmetric tilt boundary of RuAl (CsCl type)", "The resistance that H adds to conductors' grain boundaries"], "method": "Landauer transmission at zero bias between two semi-infinite perfect crystals, from plane-wave PAW DFT in our DFT code, in r²SCAN, PBEsol and LAK (the meta-GGA of Lebeda, Aschebrock and Kümmel), all on one structure. The junction's potential comes from a slab of 98 atoms, with about 15 Å or more of each crystal, k-points that span 38 Å or more, a Gaussian smearing of 0.1 eV and no search for lower electronic states. Each crystal's potential comes from a bulk run of its own. The plane waves fade out smoothly around 510 eV in r²SCAN, 480 eV in PBEsol and 570 eV in LAK. The conductance per area, G, is averaged over the electrons' energies at 300 K, with the atoms at rest, and is summed over 774 inequivalent k-points in r²SCAN, which the program refined. With G₁ and G₂ the perfect crystals' ballistic conductances, the specific resistance is 1/G − (1/G₁ + 1/G₂)/2, a formula that takes the arriving electrons' directions to be randomised. 1 fΩ m² is 10⁻¹⁵ Ω m². Those sizes and methods are of the cell with 3.75 guests per nm². The clean boundary has the same cutoffs, in its own repeat.", "structure_found_by": "The clean boundary is flat, ordered and at 0 K. 1,009 trials on interatomic potentials, ranked by the learned potential PET-MAD, proposed its forms, at the crystal's own composition. r²SCAN relaxed the best in a periodic bicrystal, whose boundaries are about 12 Å apart, and this is the lowest that ended soundly, or the simplest that ties with it. It was then set between two perfect crystals at r²SCAN's lattice, which were held at the offset of that bicrystal's grains, and r²SCAN relaxed the 19 Å between them again, in a slab with about 7 Å or more of each. At 1.25 guests per nm², a learned potential proposed the guest's sites, r²SCAN relaxed 10 of them, and the lowest sound one was taken. Each denser cell starts from that site in a smaller repeat, with no new search, so it needn't be the lowest form at its coverage, and whether it would form wasn't calculated. Every cell was relaxed as a bicrystal with guests at one of its two boundaries, whose grains could part and slide, and then between perfect crystals as the clean one was. The guests are an ordered array, and not a random one. The dilute guest had no moment over 0.1 μB, so no cell has spin.", "tests": "On 15 ordered grain boundaries in 11 conductors, 25 Å of each crystal in the slab changed the resistance by at most 0.5%. Relaxing a region about 10 Å thicker around each of those boundaries changed its resistance by at most 2%. As a second code, SIESTA with TBtrans repeated 200 of our smaller ordered boundaries in PBEsol, on the same structures and by the same formula. Of those, 95 had a guest, and 183 were drawn at random. It gave no result on 2 more. Our DFT code's whole resistance differed from SIESTA's by a median 1.3%, and by at most 20%. In seven null tests, in which the guest was the host's own atom in a shaken supercell, the resistance came within 1.5% of the clean boundary's, and our margin for a real change is twice that. Without the refined run, what the guests add in the main method moved by a median 0.2% of the clean boundary's resistance, and by at most 3%, in 51 cells of 19 cases. A null test at copper's coherent twin was then 3.6% off, so without that run the margin is 7% at a boundary that reflects under a tenth.", "lab_check": "We found no usable measurement of what a known amount of an impurity adds to a boundary's resistance. On elemental metals' clean boundaries this method missed its lab check, as in earlier studies, since real polycrystals resisted up to several times as much.", "the_dilute_site": {"about": "In r²SCAN, PBEsol and RPBE, on r²SCAN's structures, scaled to each method's lattice, at a fixed length and at 0 K. A negative energy favours the boundary over the guest's lowest such site in the bulk. In 20 tests, twice the area moved such an energy by about 0.04 eV on average (3 to 6% of the mean size), and by 0.2 eV at most. The lab check above isn't of these energies.", "sort": "an added atom", "distance_from_the_boundary's_plane_A": 1.2, "segregation_energy_eV": {"r²SCAN": -0.44, "PBEsol": -0.43, "RPBE": -0.39}}, "by_coverage": [{"guests_per_nm2": 1.25, "guests'_spacing_along_their_rows_and_between_those_A": [8.9, 8.9], "doubts": ["Some of these results are doubtful; see the notes after them."], "results": {"r²SCAN": {"specific_resistance_fOhm_m2": 0.883, "conductance_per_fOhm_m2": 0.6218, "perfect_crystal's_ballistic_conductance_per_fOhm_m2": 1.38, "percent_of_channels_reflected": 54.9, "program's_estimate_of_the_k_sum's_error_in_the_conductance_percent": 0.8}, "PBEsol": {"specific_resistance_fOhm_m2": 0.847, "conductance_per_fOhm_m2": 0.636, "perfect_crystal's_ballistic_conductance_per_fOhm_m2": 1.38, "percent_of_channels_reflected": 53.9, "program's_estimate_of_the_k_sum's_error_in_the_conductance_percent": 0.9}, "LAK": {"specific_resistance_fOhm_m2": 0.939, "conductance_per_fOhm_m2": 0.6004, "perfect_crystal's_ballistic_conductance_per_fOhm_m2": 1.38, "percent_of_channels_reflected": 56.4, "program's_estimate_of_the_k_sum's_error_in_the_conductance_percent": 0.9}}, "clean_boundary's_specific_resistance_fOhm_m2": {"r²SCAN": 0.85, "PBEsol": 0.819, "LAK": 0.901}, "added_resistance_fOhm_m2": {"r²SCAN": 0.033, "PBEsol": 0.028, "LAK": 0.038}, "added_as_percent_of_the_clean": {"r²SCAN": 4, "PBEsol": 3, "LAK": 4}, "agreement": "All 3 methods with a value have it raise the resistance, by 3% to 4%.", "in_r²SCAN": {"guest's_neighbours_within_1.25_times_its_shortest_bonds_A": {"Ru": [1.77, 1.79], "Al": [2.01, 2.15]}, "widening_over_the_clean_boundary_A": 0.04, "grains'_slide_from_the_start_A": 0.03, "largest_change_in_a_distance_under_3.5_A_from_the_start_A": 0.03, "guest's_Bader_charge_e": -0.37}, "notes_on_the_results": {"doubts": ["In r²SCAN and PBEsol and LAK this cell or the clean one lacks the second, refined self-consistent run, so their difference is less sure."]}}, {"guests_per_nm2": 3.75, "guests'_spacing_along_their_rows_and_between_those_A": [4.2, 6.3], "doubts": ["Some of these results are doubtful; see the notes after them."], "results": {"r²SCAN": {"specific_resistance_fOhm_m2": 0.971, "conductance_per_fOhm_m2": 0.5894, "perfect_crystal's_ballistic_conductance_per_fOhm_m2": 1.38, "percent_of_channels_reflected": 57.3, "program's_estimate_of_the_k_sum's_error_in_the_conductance_percent": 0.8}, "PBEsol": {"specific_resistance_fOhm_m2": 0.916, "conductance_per_fOhm_m2": 0.6093, "perfect_crystal's_ballistic_conductance_per_fOhm_m2": 1.38, "percent_of_channels_reflected": 55.8, "program's_estimate_of_the_k_sum's_error_in_the_conductance_percent": 0.7}, "LAK": {"specific_resistance_fOhm_m2": 1.04, "conductance_per_fOhm_m2": 0.565, "perfect_crystal's_ballistic_conductance_per_fOhm_m2": 1.38, "percent_of_channels_reflected": 59.0, "program's_estimate_of_the_k_sum's_error_in_the_conductance_percent": 0.8}}, "clean_boundary's_specific_resistance_fOhm_m2": {"r²SCAN": 0.85, "PBEsol": 0.819, "LAK": 0.901}, "added_resistance_fOhm_m2": {"r²SCAN": 0.121, "PBEsol": 0.097, "LAK": 0.143}, "added_as_percent_of_the_clean": {"r²SCAN": 14, "PBEsol": 12, "LAK": 16}, "agreement": "All 3 methods with a value have it raise the resistance, by 12% to 16%.", "in_r²SCAN": {"guest's_neighbours_within_1.25_times_its_shortest_bonds_A": {"Ru": [1.77, 1.8], "Al": [2.01, 2.17]}, "widening_over_the_clean_boundary_A": 0.11, "grains'_slide_from_the_start_A": 0.14, "largest_change_in_a_distance_under_3.5_A_from_the_start_A": 0.17, "guest's_Bader_charge_e": -0.37}, "notes_on_the_results": {"doubts": ["In r²SCAN and PBEsol and LAK this cell or the clean one lacks the second, refined self-consistent run, so their difference is less sure."]}}], "the_boundary": {"about": "In r²SCAN, for the clean boundary in the periodic bicrystal. A bond joins unlike atoms within 3.23 Å. An atom is disturbed if its neighbours lie, as a root mean square, over a tenth of the shortest bond from their places in either grain.", "lattice_constants_A": [2.983, 2.983, 2.983], "energy_J_m2": 1.582, "excess_volume_A3_per_A2": 0.28, "repeat's_area_A2": 26.7, "the_boundary's_plane_is": "a mirror", "disturbed_atoms_per_nm2": 41.2, "net_bonds_missing_per_nm2": 7.5, "shortest_distances_A": {"bicrystal": {"Al–Al": 2.75, "Al–Ru": 2.34, "Ru–Ru": 2.53}, "bulk": {"Al–Al": 2.98, "Al–Ru": 2.58, "Ru–Ru": 2.98}}}, "structure_at_3.75_guests_per_nm2": {"guest's_place_among_the_atoms_between_counted_from_0": 17, "repeat_in_the_plane_A": [[4.2186, 0.0, 0.0], [2.1093, 6.328, 0.0]], "lower_crystal": {"fills_the_heights_below_A": 2.873, "vectors_A": [[4.2186, 0.0, 0.0], [-2.1093, 6.328, 0.0], [0.0, -2.8124, 0.9943]], "atoms_A": [["Ru", 2.104, -0.002, 6.105], ["Al", 2.104, -0.705, 8.591]]}, "atoms_between_A": [["Ru", 4.214, 2.108, 3.117], ["Al", 2.104, 0.705, 3.612], ["Ru", 2.106, 5.624, 4.124], ["Al", 4.214, 4.214, 4.616], ["Ru", 2.105, 2.82, 5.108], ["Al", 4.214, 1.416, 5.605], ["Ru", 2.104, 0.001, 6.084], ["Al", 2.105, 4.906, 6.647], ["Ru", 4.213, 3.523, 7.102], ["Al", 2.101, 2.133, 7.574], ["Ru", 4.208, 0.696, 8.078], ["Al", 4.205, 5.65, 8.532], ["Ru", 2.097, 4.233, 9.234], ["Al", 4.188, 2.744, 9.514], ["Ru", 2.126, 1.432, 10.043], ["Al", 0.031, 0.036, 10.578], ["Ru", 4.227, 4.802, 10.99], ["H", 1.295, 2.694, 11.028], ["Ru", 4.327, 2.176, 12.241], ["Al", 2.202, 0.637, 12.256], ["Al", 2.239, 3.56, 12.78], ["Ru", 4.34, 4.878, 13.545], ["Al", 0.115, 0.1, 13.975], ["Ru", 2.231, 1.482, 14.455], ["Al", 4.343, 2.802, 14.94], ["Ru", 2.237, 4.287, 15.352], ["Al", 4.344, 5.72, 15.999], ["Ru", 4.342, 0.775, 16.452], ["Al", 2.232, 2.195, 16.937], ["Ru", 4.341, 3.587, 17.416], ["Al", 2.232, 4.982, 17.897], ["Ru", 2.231, 0.073, 18.445], ["Al", 4.341, 1.486, 18.92], ["Ru", 2.232, 2.888, 19.418], ["Al", 4.341, 4.284, 19.905], ["Ru", 2.232, 5.694, 20.406], ["Al", 2.233, 0.775, 20.916], ["Ru", 4.342, 2.181, 21.407]], "upper_crystal": {"fills_the_heights_above_A": 21.653, "vectors_A": [[-4.2186, 0.0, 0.0], [2.1093, -6.328, 0.0], [0.0, 2.8124, 0.9943]], "atoms_A": [["Ru", 2.233, 0.069, 18.422], ["Al", 2.233, 0.772, 20.908]]}}, "run_times": ["r²SCAN relaxation between two leads, in our DFT code (65 atoms): 10 s on one H200.", "r²SCAN relaxation of a bicrystal and its third vector, in our DFT code, 2 runs (144 to 145 atoms): 28 to 93 s each on 32 vCPUs (AMD EPYC).", "r²SCAN relaxation between two leads, in our DFT code, 2 runs (66 to 196 atoms): 102 to 752 s each on 32 vCPUs (AMD EPYC 9755, Intel Xeon).", "r²SCAN transmission in our DFT code (292 atoms): 436 s on one H100.", "PBEsol transmission in our DFT code (292 atoms): 449 s on one H100.", "LAK transmission in our DFT code (292 atoms): 424 s on one H100.", "r²SCAN transmission in our DFT code, 2 runs (97 to 98 atoms): 285 to 704 s each on 32 vCPUs (AMD EPYC).", "PBEsol transmission in our DFT code, 2 runs (97 to 98 atoms): 625 to 2,164 s each on 32 vCPUs (AMD EPYC 9755, Intel Xeon).", "LAK transmission in our DFT code, 2 runs (97 to 98 atoms): 640 to 780 s each on 32 vCPUs (AMD EPYC, AMD EPYC 9755).", "r²SCAN relaxation of a bicrystal and its third vector, in our DFT code, 2 runs (48 to 49 atoms): 36 to 80 s each on 16 vCPUs (Intel Xeon, Intel Xeon 6975P-C)."]}